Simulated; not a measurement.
{"formula": "Hg2P2Se6", "space_group": "C2/c", "property": "point defect", "of": {"defect": "N on Se's site", "site": ["Se", "8f", 0.1279, 0.1996, 0.6124]}, "method": {"name": "HSE06 supercell at one k-point, with the atoms held where r²SCAN+rVV10 left them after a search in PBEsol, and corrected for its size", "program": "VASP 6.6.1, with our DFT code for the band gap and the permittivities, and pydefect 0.10.1 for the correction", "known_error": "Only two deep acceptors' levels were checked, which were 0.06 and 0.13 eV deeper than measured; it binds localised holes less deeply than our study in r²SCAN, by up to 2 eV in the widest gaps."}, "notes": ["Only the nearest neighbours are listed, so longer bonds may be left out.", "The remaining notes are on the crystal's structure and ground state.", "The gap in r²SCAN+rVV10 is typically 20 to 30% too narrow, by our tests."], "caution": "Some of these results are doubtful; see the notes after them.", "values": {"host_band_gap_eV": 1.9, "stable_charges": [0, -1], "further_charges_may_be_stable": true, "transition_levels": [{"charges": "0/-1", "above_valence_band_eV": null, "below_conduction_band_eV": null}]}, "structure": {"cell": {"a": 6.572, "b": 11.445, "c": 13.691, "beta": 98.28}, "sites": [["Hg", "8f", 0.1765, 0.0918, 0.4393], ["P", "8f", 0.206, 0.2339, 0.9168], ["Se", "8f", 0.1188, 0.4186, 0.1227], ["Se", "8f", 0.1279, 0.1996, 0.6124], ["Se", "8f", 0.2142, 0.1096, 0.1583]], "relaxed_in": "r²SCAN+rVV10", "starting_structure": "a measured one from the Crystallography Open Database"}, "ground_state": {"method": "r²SCAN+rVV10", "program": "our DFT code", "energy_above_hull_meV_per_atom": 0, "magnetic_order": "none"}, "notes_on_the_results": {"notes": ["Charges from +1 to −1 were calculated, in a supercell of 60 atoms whose images lie 11.4 Å apart. There, at one mean-value k-point, away from Γ, VASP relaxed twelve defect structures with PBEsol, and then, with r²SCAN+rVV10, the best at each charge that the defect held. A relaxation stops, often at its first step in the second functional, once it is predicted to gain under 4 meV more in the first or 8 meV in the second, and that gain is counted. One that runs out of steps may have up to 50 meV left. The size correction (after Kumagai and Oba) uses a static permittivity taken as 7.7 to 17.9 by axis. In our DFT code's perturbation theory with r²SCAN a polar vibration is too near zero in frequency to fix the permittivity, and that vibration is taken as real and very soft. Of three sites it is on the one that is lowest at a charge of −1, by 0.23 and 0.36 eV in PBEsol. Its other charges were started only there, and on another site its levels may differ.", "VASP then ran HSE06 on three of the defect's structures and on the perfect cell, with the atoms held. Those are the states that were stable in r²SCAN or might become so, and the hybrid hasn't tested any other charge. The valence-band top is the perfect cell's highest level, moved by r²SCAN's step from its k-point to the true top, and the gap of 1.9 eV is HSE06's by our DFT code. These values leave out spin–orbit coupling, which narrows the ground state's gap by 0.04 eV.", "As the Fermi level rises through the gap, the defect's charge goes from 0 to −1. (0/−1) isn't settled: at a charge of 0, the study in r²SCAN, with self-interaction taken out, traps its hole, and the hybrid binds it less than that study does, and by under 0.6 eV if at all, on a structure from that study. It isn't known whether the defect can turn positive.", "Counting from the valence-band top, the study from r²SCAN+rVV10's energies, in the same gap, has (0/−1) at 0.42 eV. That study's energy at a charge of 0 isn't plain r²SCAN's, whose self-interaction tends to spread a carrier. The trapped hole's energy is taken from its orbital, as calculated in the same structure without that carrier.", "At a charge of −1, it has 1 P at 1.58 Å, where Se had 1 P at 2.21 Å, and lies 0.6 Å off the site.", "With self-interaction taken out, the study in r²SCAN traps a hole 0.42 eV from the valence-band top, at a charge of 0. Methods can differ by half an eV or more on such a carrier, even on one structure.", "These further numbers aren't settled. A state at a charge of 0 isn't counted, since a carrier is bound less than in r²SCAN with its self-interaction taken out. If it is counted, then by HSE06's own states, at 0 and −1, (0/−1) lies 0.25 eV above the valence-band top. The energy of so spread a hole depends on the cell. At its one k-point, the perfect crystal's highest filled level lies 0.14 eV below the valence-band top, and the hole gains up to 0.09 eV by exchange with itself.", "No starting structure put a second hole into the first one's distortion, so a state with two may lie lower than any here, which would deepen its level or add one."]}, "run_times": {"this_property": ["Our DFT code, r²SCAN single point (20 atoms, 24 k-points): 17 s on 4 vCPUs (AMD EPYC).", "Our DFT code, r²SCAN single point (20 atoms, 105 k-points): 13 s on 16 vCPUs (AMD EPYC).", "Our DFT code, r²SCAN single point with band energies, 3 runs (20 atoms): from 7 s (45 k-points, bands at 4 k-points) to 27 s (24 k-points, bands at 67 k-points) on 16 vCPUs, summing to 53 s.", "Our DFT code, r²SCAN single point with band energies, 2 runs (20 atoms, 24 k-points): 19 s (bands at 5 k-points) and 24 s (bands at 8 k-points) on 4 vCPUs (AMD EPYC).", "Our DFT code, HSE06 single point with band energies (20 atoms, 30 k-points, bands at 4 k-points): 3.0 min on 32 vCPUs (Intel Xeon).", "Our DFT code, r²SCAN DFPT Γ-point phonons, permittivity and Born charges with their ground state (20 atoms, 50 k-points, further k-points of its own for the field's response): 1.8 min on 16 vCPUs (AMD EPYC).", "pydefect, finite-size charge corrections, 27 runs: 1 to 5 s each on 4 vCPUs, summing to 74 s.", "Its runs, timed or not, include those on the perfect crystal, and the semilocal search for the defect's structures."]}}